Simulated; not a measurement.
{"formula": "Hf2IrZn", "space_group": "P4/mmm", "property": "Bader charges", "method": {"name": "r²SCAN, with Bader's analysis of the density", "program": "our DFT code", "known_error": "In our tests on over 100 crystals, our DFT code's and VASP's mean charges of an element differed by 0.01 e in the median, and by about 0.3 e at most, in perchlorates, where our DFT code's match a calculation with all the electrons."}, "notes": ["A Bader charge is not an oxidation state: in a salt it's usually smaller, and in an alloy it also counts how the atoms share the space.", "Our own script averages the atoms' charges, and gives any maximum of the density on a bond between two like atoms of a non-metal or metalloid to those atoms.", "Electrons between the atoms, as in an electride, count as an atom's unless the density has a maximum there.", "The values leave out spin–orbit coupling."], "structure": {"cell": {"a": 3.307, "c": 6.416}, "sites": [["Hf", "2g", 0, 0, 0.2454], ["Ir", "1c", 0.5, 0.5, 0], ["Zn", "1d", 0.5, 0.5, 0.5]], "relaxed_in": "r²SCAN", "starting_structure": "a calculated one from the Alexandria database"}, "values": {"mean_charges_e": {"Hf": 1.5, "Ir": -1.99, "Zn": -1.0}, "mean_basin_volumes_Å3": {"Hf": 14.1, "Ir": 23.6, "Zn": 18.4}}, "ground_state": {"method": "r²SCAN", "program": "our DFT code", "energy_above_hull_meV_per_atom": 87, "magnetic_order": "none"}, "notes_on_the_results": {"notes": ["The remaining notes are on the crystal's structure and ground state.", "The crystal lies 87 meV per atom above another structure of this formula, one built by analogy with a form of Zr₂IrZn, in space group P2_1/m."]}, "run_times": {"this_property": ["Our DFT code, r²SCAN single point with Bader charges (4 atoms, 2,800 k-points): 16 s on 4 vCPUs (AMD EPYC)."]}}